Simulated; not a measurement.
{"step": "CH2CHCHC* → CHCHCHC* + H*", "face": "TiN(100)", "about": "Part of a network of reactions for the thermal atomic layer deposition of TiN on itself. The slab was cut from the crystal at rev-vdW-DF2's lattice (a = 4.230 Å), and is 6.4 Å thick, with its lowest 50% of atoms held and N and Ti outermost. In rev-vdW-DF2 it had the lowest surface energy of 6 endings with the film's own formula, of 6 low-index faces that aren't polar, each in its smallest cell. In rev-vdW-DF2's tests of this slab with Cl, CO and an adatom, a finer k-mesh than the energies' moved an energy of adsorption by up to 0.03 eV (1.4%), a wider cell (where the site was the same) by 0.010 eV (0.5%), and more held layers by 0.12 eV (6.2%), where the percentages are of those energies' mean size. Its low work function can bring the program's warning of density in the vacuum, but 7.5 Å more vacuum moved the energies of NH₃, NH₂ and Br by under 0.001 eV (0.1% of their binding). Vibrations are taken on a rigid slab, so by the reduced mass the stretch of a bond to one of its N, other than H's, can be a quarter or more too low.", "method": "Plane-wave PAW DFT in our DFT code. rev-vdW-DF2 made the structures and vibrations, from starts that learned potentials proposed, and r²SCAN+rVV10, optB88-vdW and RPBE are single points on those structures. optB88-vdW is close kin to rev-vdW-DF2, so their agreement shows little, and RPBE has no dispersion, so it binds large fragments too weakly. A star marks what is adsorbed. Each fragment is alone in its cell on a clean face, where a film that grows is crowded and rough. Energies are electronic, with no zero-point energy unless they say so. The slab is Ti48N48, with its lowest 48 atoms held, in a cell of 1.07 nm² by 25 Å, with a dipole correction. Its k-mesh is 2×2 shifted for structures and 3×3 for energies, which are extrapolated from a Gaussian smearing of 0.2 eV. Each energy had a search for lower electronic states. rev-vdW-DF2's also tested for a magnet, and the other methods have spin only where it found one. Wavenumbers are with the slab held still, so by the reduced mass the stretch of a bond to one of its atoms is too low, by up to about half where that atom is much the lighter. Reactants and products are each at their lowest found, and apart, from runs that aren't among those timed here. Atoms count as bonded within 1.22 times the sum of their covalent radii plus 0.1 Å, and hollows of different stacking aren't told apart.", "search": "The learned potential PET-MAD began 18 scans and 40 guesses with the bonds half made, and refined the lowest, which it also tried at 24 other places. Another learned potential climbed from 32 copies of the lowest tops. DFT tried 2 of the lowest paths, and a lower one may exist. Moves between sites and conformers are taken to be faster than the step. One calculator jumped between all these structures, which is the likely cause of any warning on its trajectory's energy.", "known_errors": ["Against 15 barriers of small molecules on Ru, Rh, Ir and NiAl, derived from measurements (three are those of functionals that match molecular beams, one of them RPBE), the mean absolute error was 0.41 eV (46% of the mean size) in rev-vdW-DF2, 0.50 (55%) in r²SCAN+rVV10, 0.35 (39%) in optB88-vdW and 0.16 (18%) in RPBE. On average rev-vdW-DF2 put the 7 from the gas 0.56 eV (77%) too low, the 5 splittings on the surface 0.29 eV (31%) too low and the 3 recombinations 0.28 eV (22%) too high. In rev-vdW-DF2, 29 differences between them of over 0.2 eV (0.87 on average) were 58% off, and 86% had the right sign. So rev-vdW-DF2 missed our pass mark (0.2 eV and 25%, with differences under 50% off and 85% right in sign). RPBE met it. Trends between faces are barely tested. No measured case had a halogen, a precursor or a large ligand, or was on Mo or a silicide.", "A random 162 steps were searched again on PET-MAD alone, about three times as hard and from another seed. In rev-vdW-DF2 its top was over 0.1 eV lower (about 14% of a typical barrier) in 24, and that much higher in 11. Only 10 of the lower ones were converged saddles that lead to the products, and those were at most 0.5 eV lower.", "As a test of the program alone, VASP made r²SCAN+rVV10 single points on the same structures for 1099 steps of smaller fragments without spin. Its barriers differed from our DFT code's by a mean 0.004 eV (0.6% of their mean size), and by at most 0.03."], "outcome": "The top is a saddle that was converged on DFT's forces, with a negative curvature along its mode. DFT relaxations from its two sides gave the structures before and after it. Those could stop at 0.05 eV/Å, so either may be a shelf and no true minimum.", "top_above_the_reactants_eV": {"rev-vdW-DF2": 1.26, "r²SCAN+rVV10": 1.28, "optB88-vdW": 1.32, "RPBE": 1.27, "range": "0.06 eV, 5% of their mean size (0.06 eV without RPBE)"}, "reaction_energy_eV": {"rev-vdW-DF2": 1.02, "r²SCAN+rVV10": 0.85, "optB88-vdW": 0.91, "RPBE": 0.88, "range": "0.17 eV, 19% of their mean size (0.17 eV without RPBE)", "signs": "agree"}, "rates": {"about": "By transition-state theory, at kT/h over the highest in free energy of the top and the two sides, with no tunnelling, diffusion or count of equivalent paths. Where two fragments meet, a constant is per site, and is to be multiplied by both coverages. The adsorbate's atoms vibrate harmonically on a rigid slab, with imaginary modes and those under 50 cm⁻¹ raised to that, which understates the entropy of what is loosely bound.", "°C": [200, 300, 400], "forward": {"rev-vdW-DF2_zero_point_change_to_the_top_eV": -0.13, "rev-vdW-DF2_prefactor_over_the_top_at_300_°C_per_s": "2.7e+12", "log10_rate_constant_per_s": {"rev-vdW-DF2": [0.4, 2.5, 4.0], "r²SCAN+rVV10": [0.1, 2.3, 3.8], "optB88-vdW": [-0.3, 2.0, 3.5], "RPBE": [0.3, 2.4, 3.9], "range": [0.7, 0.5, 0.5], "range_without_RPBE": [0.7, 0.5, 0.5]}}, "backward": {"rev-vdW-DF2_zero_point_change_to_the_top_eV": 0.01, "rev-vdW-DF2_prefactor_over_the_top_at_300_°C_per_s": "3.4e+12", "log10_rate_constant_per_s": {"rev-vdW-DF2": [9.8, 10.3, 10.6], "r²SCAN+rVV10": [7.8, 8.6, 9.2], "optB88-vdW": [8.0, 8.8, 9.4], "RPBE": [8.2, 9.0, 9.5], "range": [2.0, 1.7, 1.4], "range_without_RPBE": [2.0, 1.7, 1.4]}}}, "in_rev-vdW-DF2": {"apart": {"CH2CHCHC*": "C to 1 N and 2 Ti; C to 1 Ti (×2)", "CHCHCHC*": "C to 1 N and 2 Ti; C to 1 Ti", "H*": "H to 1 Ti"}, "along_the_path": {"before": {"eV_against_the_top_on_the_structures_mesh": -1.25, "parting_C6–H7_Å": 1.09, "bonded": "C to 1 N and 2 Ti; C to 1 Ti (×2)"}, "top": {"eV_against_the_top_on_the_structures_mesh": 0.0, "parting_C6–H7_Å": 1.49, "bonded": "C to 1 N and 2 Ti; C to 1 Ti; H to 1 N and 1 Ti"}, "after": {"eV_against_the_top_on_the_structures_mesh": -0.11, "parting_C6–H7_Å": 1.94, "bonded": "C to 1 N and 2 Ti; C to 1 Ti; H to 1 N"}}, "at_the_top": {"bonds_to_the_slab_Å": {"C1–N(s)": [1.4], "C1–Ti(s)": [2.07, 2.36], "C6–Ti(s)": [2.2], "H7–N(s)": [1.25], "H7–Ti(s)": [1.98]}, "own_bonds_Å": {"C1–C2": 1.39, "C2–H3": 1.09, "C2–C4": 1.44, "C4–H5": 1.1, "C4–C6": 1.38, "C6–H8": 1.1}, "bader_charge_e": -0.39, "bader_charges_e": {"C1": -0.08, "C2": -0.1, "H3": 0.01, "C4": -0.05, "H5": 0.0, "C6": -0.46, "H7": 0.31, "H8": -0.02}, "work_function_eV": {"clean": 3.17, "with_it": 3.52}, "d_band_centre_of_the_bonded_atoms_when_clean_eV": 0.79, "largest_move_of_a_slab_atom_Å": 0.23, "wavenumbers_cm-1": "1106i 97 194 238 349 417 455 534 650 681 799 832 930 986 1055 1135 1254 1271 1345 1423 1486 2970 2995 3047", "structure_Å": "C1 0.00 0.00 1.23; C2 0.40 0.62 2.41; H3 -0.41 0.79 3.14; C4 1.74 0.81 2.88; H5 1.81 1.06 3.95; C6 2.87 0.69 2.12; H7 2.60 1.73 1.09; H8 3.83 0.82 2.65; Ti(s) 0.19 1.95 -0.09; Ti(s) -1.47 -0.64 -0.07; N(s) 0.78 -0.22 0.10; Ti(s) 2.93 0.11 -0.01; N(s) 2.33 2.33 0.03"}}, "run_times": ["a search for a fragment's poses with the learned potential PET-MAD (104 atoms): 541 s on 16 vCPUs (AMD EPYC).", "a search for a step's saddles with the learned potential PET-MAD (104 atoms): 1,395 s on 16 vCPUs (Intel Xeon).", "rev-vdW-DF2 search for a saddle and its ends in our DFT code, with the learned potential PET-MAD choosing the steps (104 atoms): 645 s on 16 vCPUs (AMD EPYC).", "rev-vdW-DF2 relaxation of a slab in our DFT code (96 atoms): 72 s on 16 vCPUs (Intel Xeon).", "rev-vdW-DF2 single point on a slab in our DFT code, with a search for lower electronic states, 3 runs (96 to 104 atoms): 53 to 1,181 s each on 16 vCPUs (AMD EPYC, Intel Xeon).", "r²SCAN+rVV10 single point on a slab in our DFT code, with a search for lower electronic states, 2 runs (96 to 104 atoms): 141 to 243 s each on 16 vCPUs (AMD EPYC, Intel Xeon).", "optB88-vdW single point on a slab in our DFT code, with a search for lower electronic states, 2 runs (96 to 104 atoms): 53 to 173 s each on 16 vCPUs (AMD EPYC, Intel Xeon).", "RPBE single point on a slab in our DFT code, with a search for lower electronic states, 2 runs (96 to 104 atoms): 55 to 125 s each on 16 vCPUs (AMD EPYC, Intel Xeon).", "searches for saddles and their ends with a learned potential, and not DFT (104 atoms): 17 s on one shared H100.", "rev-vdW-DF2 force constants of an adsorbate by finite differences in our DFT code, 2 runs (104 atoms): 419 to 428 s each on 16 vCPUs (AMD EPYC)."]}